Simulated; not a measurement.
{"formula": "V2C", "space_group": "Pbcn", "property": "relaxed structure and ground state", "method": {"name": "r²SCAN0", "program": "dft", "in_general": "The crystal is relaxed with density functional theory in a plane-wave PAW code, using r²SCAN0, a hybrid of r²SCAN with a quarter of exact exchange, with spin. DFT starts from a learned potential's guess (PET-MAD or PET-OMat) where that lies near the starting structure, and from the starting structure too where the guess goes far. A few collinear magnetic orders are tried wherever a moment survives, and the relaxation keeps the starting symmetry unless such an order lowers it. All this is at 0 K, for perfectly ordered crystals, without zero-point energy, spin–orbit coupling, a Hubbard U or long-range dispersion forces. Here r²SCAN relaxes each crystal first and searches its magnetic orders. r²SCAN0 then relaxes it again on a coarser k-mesh, and its energy is corrected to the usual mesh by the change that r²SCAN shows between the two. In HSE06, where we tested it, that leaves an error of about 2 meV per atom in an insulator, and up to 20 in a metal. Where both functionals give a crystal no moments and a gap of over 0.15 eV, and r²SCAN shows that the coarser mesh displaces its structure, that is corrected in the same way."}, "notes": ["r²SCAN0 began from r²SCAN's result, and ran on a coarser k-mesh. Its energy is corrected to the usual mesh by the change that r²SCAN shows between the two, which in a metal leaves it uncertain by 5 to 20 meV per atom."], "values": {"volume_Å3_per_atom": 10.48, "density_g_per_cm3": 6.02, "formation_energy_eV_per_atom": -0.63, "band_gap_eV": 0.0, "magnetic_order": "none"}, "structure": {"cell": {"a": 4.427, "b": 5.775, "c": 4.918}, "sites": [["V", "8d", 0.2357, 0.1142, 0.0737], ["C", "4c", 0, 0.378, 0.25]], "relaxed_in": "r²SCAN0", "starting_structure": "a measured one from the Crystallography Open Database", "before_relaxation": {"space_group": "Pbcn", "cell": {"a": 4.567, "b": 5.744, "c": 5.026}, "sites": [["V", "8d", 0.247, 0.132, 0.079], ["C", "4c", 0, 0.38, 0.25]]}}, "measured": ["Measured at an unlisted temperature: a = 4.567 Å, b = 5.744 Å and c = 5.026 Å (Dopovidi Akademii Nauk Ukrains'koi RSR, Seriya A: Fiziko-Matematichni Ta Tekhnichni Nauki 41, 387, 1979; COD 1533881). The relaxed volume is 4.6% smaller. In the measured cell, the relaxed fractional coordinates put every atom within 0.12 Å of its measured place."], "notes_on_the_results": {"notes": ["Relaxed V₂C: space group Pbcn, 12 atoms in the primitive cell, 10.48 Å³ per atom, 6.02 g/cm³", "Neighbours: V has 3 C (1 at 1.98, 1 at 2.00 and 1 at 2.04 Å) and 12 V at 2.57 to 2.92 Å. C has 6 V (2 at 1.98, 2 at 2.00 and 2 at 2.04 Å) [CV₆ octahedron, angles 83 to 94°].", "Formation energy: −0.630 eV per atom, from bcc V (space group Im-3m, ferromagnetic in the lowest state that our search found in r²SCAN0, unlike the real metal) and graphite (space group P6_3/mmc).", "Magnetism: no moments. No lower state with moments came from a search in r²SCAN, or from a start with high spins in r²SCAN0.", "r²SCAN had relaxed the crystal to 10.79 Å³ per atom.", "Band gap (r²SCAN0): none, so it is a metal."]}, "run_times": {"this_calculation": ["r²SCAN single point, 11 runs (12 atoms): from 6 s (108 k-points) to 41 s (252 k-points, spin-polarised, light settings) on 4 vCPUs, summing to 4.3 min.", "r²SCAN single point, 2 runs (12 atoms, 252 k-points, spin-polarised, light settings): 8 to 9 s each on 16 vCPUs (Intel Xeon).", "r²SCAN relaxation (12 atoms, 300 k-points, 7 steps): 12 s on 16 vCPUs (Intel Xeon).", "r²SCAN0 single point, 3 runs (12 atoms, 108 k-points): from 2.2 min to 14 min (spin-polarised) on 16 vCPUs, summing to 22 min.", "r²SCAN0 relaxation (12 atoms, 108 k-points, 8 steps): 7.6 min on 16 vCPUs (AMD EPYC).", "Together these used 8.4 vCPU-hours."]}}